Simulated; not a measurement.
{"formula": "Li3BN2", "space_group": "P2_1/c", "property": "lattice thermal conductivity", "of": {"temperature_K": 600}, "method": {"name": "the phonons' Boltzmann equation with three-phonon, four-phonon and isotope scattering, and wave-like tunnelling between branches, on forces from r²SCAN", "program": "The DFT code, phono3py 4.13 and FourPhonon 1.3, with our own scripts for the force constants", "known_error": "In our tests near 300 K, some in PBEsol, crystals that were too anharmonic for this method or had imaginary modes came out at 0.3 to 4 times the measured value."}, "notes": ["The crystal is taken as perfectly ordered, and any mixing of its elements on one kind of site, as in a solid solution, would usually lower the conductivity, and greatly if their masses differ widely.", "An element's sites are numbered in the order in which the structure lists them.", "Wavevectors q are in the reciprocal axes of the conventional cell.", "The remaining notes are on the crystal's structure and ground state.", "The gap in r²SCAN is typically 20 to 30% too narrow, by our tests."], "caution": "Some of these results are doubtful; see the notes after them.", "structure": {"cell": {"a": 5.105, "b": 7.039, "c": 6.722, "beta": 112.85}, "sites": [["Li", "4e", 0.2428, 0.2078, 0.3136], ["Li", "4e", 0.2487, 0.5126, 0.1247], ["Li", "4e", 0.2503, 0.5167, 0.5012], ["B", "4e", 0.2851, 0.6803, 0.8239], ["N", "4e", 0.0652, 0.5618, 0.7813], ["N", "4e", 0.4938, 0.2032, 0.1338]], "relaxed_in": "r²SCAN", "starting_structure": "a calculated one from the Materials Project"}, "values": {"conductivity_W_per_m_K": null}, "ground_state": {"method": "r²SCAN", "program": "dft", "energy_above_hull_meV_per_atom": 0, "magnetic_order": "none"}, "notes_on_the_results": {"notes": ["The conductivity isn't settled, since at 600 K the calculated widths of its phonons are on average 11.4% of their frequencies, and we trust this perturbation theory only up to 8%. Without four-phonon scattering, whose calculated rates are unsure once they are so high, the mean width would be 6.8%. The fitted force constants give no imaginary phonon.", "The solution itself came to 1.87 W/(m K), as a mean over directions. That and the figures below may be far off, and count as no values. In our tests, crystals that were too anharmonic mostly came out at 0.4 to 0.9 times their measured conductivities, but CuI at 4 times. The force constants were fitted to the forces in 70 randomly displaced supercells, with Born charges found by perturbation theory with r²SCAN.", "By direction, the solution came to 2.10 W/(m K) along a, 1.55 along b and 1.83 along c, and its principal values are 1.55, 1.80 and 2.28. The lowest lies along b.", "The heat capacity is 3.87 MJ/(m³ K). In displacements as large as classical thermal motion's, the cubic forces are 27% of the harmonic ones. The strongest bonds set that figure, which says little of a loosely held atom. Over all the modes, most of which carry little heat, the phonons' widths are on average 11.4% of their frequencies, and would be 6.8% without four-phonon scattering. Four-phonon collisions make 31% of the scattering of those that carry the heat.", "Half of the heat is carried by phonons below 85 cm⁻¹, and nine tenths below 336, in a spectrum that reaches 1819 and whose widest gap runs from 1106 to 1738. Half is carried by free paths of over 3.7 nm, in modes that hold 0.43% of the heat capacity. Half is carried by phonons that are faster than 4.6 km/s, and half by those that live longer than 0.68 ps. These medians follow whichever modes still carry the heat, so more scattering can raise them.", "By frequency, in steps of 50 cm⁻¹ from zero, the shares of the heat are 18, 39, 14, 6, 7, 4, 3, 2, 2 and 2%, with 4% above 500. By branch, counted from the lowest at each wavevector, the first 6 carry 21, 23, 24, 3, 2 and 1%, and the other 66 together 26%.", "These are the 8 modes with the largest shares of the heat on this mesh of 315 wavevectors, each with its number of equivalent wavevectors, its frequency, speed and lifetime, and their joint share: branch 3 at q = (1/9, 0, 0), ×2, 75 cm⁻¹, 9.4 km/s, 3.5 ps, 7.6%; branch 3 at q = (0, 0, 1/7), ×2, 63 cm⁻¹, 8.0 km/s, 2.6 ps, 4.1%; branch 2 at q = (0, 0, 1/7), ×2, 40 cm⁻¹, 5.3 km/s, 5.6 ps, 3.8%; branch 1 at q = (0, 0, 1/7), ×2, 34 cm⁻¹, 5.4 km/s, 4.3 ps, 3.1%; branch 2 at q = (1/9, 0, −1/7), ×2, 49 cm⁻¹, 5.6 km/s, 3.6 ps, 2.9%; branch 2 at q = (1/9, 1/5, −1/7), ×4, 71 cm⁻¹, 5.5 km/s, 1.8 ps, 2.7%; branch 3 at q = (1/9, 0, −1/7), ×2, 64 cm⁻¹, 7.5 km/s, 1.7 ps, 2.5%; branch 3 at q = (0, 1/5, 1/7), ×4, 94 cm⁻¹, 7.4 km/s, 0.69 ps, 1.9%. The modes nearest Γ also stand for the longer waves that the mesh misses, so their shares, and those of the lowest frequencies, depend on the mesh. The four-phonon rates are sampled at random, so the lifetime and share of a mode that is scattered mostly that way can be far off.", "It would be 22% higher without four-phonon scattering, the same with one isotope of each element, and the same by relaxation times, which treat every collision as resisting the flow. Tunnelling between modes gives 59% of it, or 1.1 W/(m K), which is left out of the shares of the heat above. Our own correction for the longest sound waves, which phono3py's mesh samples poorly, gives 7% of the conductivity. In grains of 100 nm, whose walls scatter every phonon, it is 1.81 W/(m K), or 97% as much. That includes 1.1 W/(m K) of tunnelling, which was calculated again with the walls' scattering added to the modes' widths. Of the heat in those grains, tunnelling aside, half is carried below 94 cm⁻¹ and nine tenths below 352, and the lowest three branches carry 66%. With tunnelling, the conductivity within such a grain is 2.01 W/(m K) along a, 1.53 along b and 1.76 along c. Tunnelling isn't calculated again for the mean values without four-phonon scattering and with one isotope of each element, but is held at 1.1 W/(m K).", "By the fitted force constants, the lowest optical mode at Γ is 145 cm⁻¹, with 46% of its kinetic energy on Li (30% on Li3 and 11% on Li2) and 45% on N (41% on N1); and the lowest mode of the waves that double the cell, at q = (1/2, 0, 0), is 97 cm⁻¹, with 65% of its kinetic energy on N (57% on N2), 25% on Li and 10% on B. A mode can be low because its atoms are heavy, so these shares needn't show which atom is held most loosely.", "At 600 K its phonons are strongly damped. Heat then also shifts their frequencies, which is left out, and can change the value by a third or more.", "A separate calculation of its harmonic spectrum, by frozen waves, found no imaginary mode at its own wavevectors."]}, "run_times": {"this_property": ["Drawing of randomly displaced supercells: 3 s on 4 vCPUs (AMD EPYC).", "r²SCAN single point, 70 runs: from 5 s (72 atoms, 6 k-points) to 22 s (120 atoms, 2×2×2 k-mesh) on 16 vCPUs, summing to 9.7 min.", "r²SCAN single point, 4 runs: from 7 s to 13 s (both of those: 96 atoms, 2 k-points) on 4 vCPUs (AMD EPYC), summing to 38 s.", "r²SCAN DFPT permittivity and Born charges with their ground state (24 atoms, 48 k-points, further k-points of its own for the field's response): 12 s on 16 vCPUs (AMD EPYC).", "phono3py and FourPhonon, phonon Boltzmann transport with three-phonon scattering and randomly sampled four-phonon processes, after a fit of force constants to given forces (24 atoms, 315 three-phonon q-points): 7.5 min on 16 vCPUs (AMD EPYC).", "Together these used 4.7 vCPU-hours."]}}